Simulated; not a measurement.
{"material": "amorphous Zn₀.₆Y₀.₄O₁.₂ on AlGaAs₂", "family": "amorphous insulators on silicon, germanium and other cubic channels", "design": {"channel": "AlGaAs2", "host": "Zn", "guest": "Y", "share": 0.4, "nitrogen": 0}, "what": "one periodic stack of amorphous Zn₀.₆Y₀.₄O₁.₂ and AlGaAs₂(001), with two interfaces", "formula": "Al24Ga24Y28Zn42As40O96", "method": "A stack is periodic, with two abrupt interfaces on AlGaAs₂(001), and has no native oxide, interlayer, hydrogen or fixed charge. Both of the channel's faces end in Al and Ga. The insulator has just enough extra anions to take the electrons of the faces' cut bonds. The channel is an unstrained, ordered cell of eight atoms, and not a random alloy. The insulator was melted and quenched between the faces by the learned potential PET-MAD, with every mass set to 25 u, under restraints that keep the channel whole, its back bonds free of anions, the anions apart and the film unpolarised. Then r²SCAN relaxed it for up to about eight steps at one k-point, with the channel's inner planes held, and lined up the two sides by the potentials at their atoms. The insulator's edges are medians over 6 cells of the glass alone, which PET-MAD quenched and r²SCAN relaxed. They are from PBE0 with 1/ε∞ of exact exchange, in one snapshot of PET-MAD's zero-point and 300 K vibrations. The channel's edges are HSE06's at r²SCAN's lattice, with the valence edge raised as spin–orbit coupling raises r²SCAN's. The code is our DFT code, but for the channel's lattice and spin–orbit shift and the glass's ε∞, which are VASP's.", "check_against_measurements": {"summary": "This method failed its check, against internal photoemission from one group on 12 channels and photoemission from seven groups on silicon. Between channels, a change in the insulator's conduction edge over the channel's valence edge was 0.68 eV off (root mean square), where 0.5 was allowed and predicting no change gives 0.70. A change of insulator was 0.69 eV off for electrons, against 0.64, and 0.87 for holes, against 0.92. Without silica, both were about twice as far off as predicting no change. Against internal photoemission, the conduction edges of insulators other than silica lay 0.5 eV too low on silicon, on average, and 0.5 eV too high on germanium. Barriers for holes were 0.7 eV too high on average, and Al₂O₃'s and HfO₂'s on silicon 0.9 to 2.3 eV too high. Nine of the alloy channels weren't compared, SiGe among them. The channel's gap, which the barrier for electrons subtracts, is unchecked, as are the density, the permittivity and the bonds.", "properties": {}}, "caveats": ["The potential feels no long-range field, and it sets where the ions near the interface end up, and so the interface's dipole. Melting eight pairs again in r²SCAN moved their mean barriers by up to 0.7 eV, and the standard errors leave that out.", "A stack has a gap if r²SCAN gives it over 0.3 eV at its one k-point. The others are averaged in, and the mean is unsound if they are the majority.", "By our own rule, a cell is partly crystallised if its cations' strongest Bragg peak is over half a perfect crystal's. Glassy ones have 0.15 to 0.4 of it, and some lie between.", "The hybrid's gaps of these glasses can miss those of real films by about 2 eV either way. Silica's is 9.9 eV against a measured 8.9 (Afanas'ev and Stesmans, 2000)."], "this_stack": {"electron_barrier_ev": -0.327, "hole_barrier_ev": 2.784, "r2scan_gap_at_one_k_point_ev": 1.114}, "mean_of_all_stacks": {"electron_barrier_ev": -0.25, "hole_barrier_ev": 2.708, "percent_with_a_gap": 100.0}, "partly_crystallised": false, "strongest_bragg_peak_of_the_cations": 0.217, "mean_atom_of_the_channel_faces": {"bonds_to_insulator_anions": 2.125, "bonds_to_insulator_cations": 0.125, "bonds_along_the_face": 0.0, "share_with_under_four_bonds": 0.0}, "largest_force_left_ev_angstrom": 0.302, "quench_ps": 14.7, "structure_from_learned_potential": {"lattice_angstrom": [[11.347, 0.0, 0.0], [0.0, 11.347, 0.0], [0.0, 0.0, 33.541]], "sites_fractional": [["Al", 0.9817, 0.9826, 0.425], ["Ga", 0.2583, 0.2851, 0.4276], ["Al", 0.9929, 0.4823, 0.4199], ["Ga", 0.2883, 0.762, 0.4189], ["Al", 0.4965, 0.9801, 0.426], ["Ga", 0.77, 0.2629, 0.4212], ["Al", 0.5067, 0.4663, 0.445], ["Ga", 0.7751, 0.7596, 0.4297], ["As", 0.1284, 0.3744, 0.3776], ["As", 0.3762, 0.1299, 0.3882], ["As", 0.1327, 0.8783, 0.3843], ["As", 0.3944, 0.6141, 0.3824], ["As", 0.6228, 0.3807, 0.3859], ["As", 0.8758, 0.1181, 0.3794], ["As", 0.6293, 0.868, 0.3816], ["As", 0.8813, 0.6288, 0.38], ["Al", 0.001, 0.2474, 0.3379], ["Ga", 0.2545, 0.0085, 0.3409], ["Al", 0.0054, 0.7536, 0.3389], ["Ga", 0.2557, 0.5071, 0.3388], ["Al", 0.5002, 0.2509, 0.3417], ["Ga", 0.7452, 0.9967, 0.3383], ["Al", 0.5017, 0.7487, 0.3389], ["Ga", 0.7493, 0.5024, 0.34], ["As", 0.1246, 0.125, 0.296], ["As", 0.3754, 0.375, 0.296], ["As", 0.1246, 0.625, 0.296], ["As", 0.3754, 0.875, 0.296], ["As", 0.6246, 0.125, 0.296], ["As", 0.8754, 0.375, 0.296], ["As", 0.6246, 0.625, 0.296], ["As", 0.8754, 0.875, 0.296], ["Al", 0.0, 0.0, 0.2537], ["Ga", 0.25, 0.25, 0.2537], ["Al", 0.0, 0.5, 0.2537], ["Ga", 0.25, 0.75, 0.2537], ["Al", 0.5, 0.0, 0.2537], ["Ga", 0.75, 0.25, 0.2537], ["Al", 0.5, 0.5, 0.2537], ["Ga", 0.75, 0.75, 0.2537], ["As", 0.1246, 0.375, 0.2114], ["As", 0.3754, 0.125, 0.2114], ["As", 0.1246, 0.875, 0.2114], ["As", 0.3754, 0.625, 0.2114], ["As", 0.6246, 0.375, 0.2114], ["As", 0.8754, 0.125, 0.2114], ["As", 0.6246, 0.875, 0.2114], ["As", 0.8754, 0.625, 0.2114], ["Al", 0.0, 0.25, 0.1692], ["Ga", 0.25, 0.0, 0.1692], ["Al", 0.0, 0.75, 0.1692], ["Ga", 0.25, 0.5, 0.1692], ["Al", 0.5, 0.25, 0.1692], ["Ga", 0.75, 0.0, 0.1692], ["Al", 0.5, 0.75, 0.1692], ["Ga", 0.75, 0.5, 0.1692], ["As", 0.1246, 0.125, 0.1269], ["As", 0.3754, 0.375, 0.1269], ["As", 0.1246, 0.625, 0.1269], ["As", 0.3754, 0.875, 0.1269], ["As", 0.6246, 0.125, 0.1269], ["As", 0.8754, 0.375, 0.1269], ["As", 0.6246, 0.625, 0.1269], ["As", 0.8754, 0.875, 0.1269], ["Al", 0.9951, 0.0067, 0.0848], ["Ga", 0.2484, 0.2524, 0.082], ["Al", 0.9991, 0.5048, 0.0825], ["Ga", 0.2522, 0.7479, 0.0851], ["Al", 0.5006, 0.0049, 0.0824], ["Ga", 0.7469, 0.2503, 0.0833], ["Al", 0.5033, 0.5005, 0.0845], ["Ga", 0.7492, 0.7496, 0.0824], ["As", 0.1262, 0.3836, 0.0397], ["As", 0.3806, 0.1346, 0.0367], ["As", 0.124, 0.8801, 0.0462], ["As", 0.389, 0.6338, 0.0436], ["As", 0.6221, 0.3769, 0.039], ["As", 0.876, 0.1334, 0.04], ["As", 0.6267, 0.8797, 0.0396], ["As", 0.8807, 0.636, 0.0367], ["Al", 0.986, 0.2749, 0.9965], ["Ga", 0.2629, 0.983, 0.0032], ["Al", 0.9974, 0.7898, 0.9966], ["Ga", 0.2672, 0.5102, 0.0021], ["Al", 0.469, 0.295, 0.9919], ["Ga", 0.7688, 0.9878, 0.998], ["Al", 0.4801, 0.7812, 0.9967], ["Ga", 0.7752, 0.4782, 0.0001], ["O", 0.6728, 0.6896, 0.5818], ["Zn", 0.0436, 0.254, 0.7876], ["O", 0.4948, 0.5969, 0.4761], ["O", 0.9332, 0.6107, 0.8899], ["Zn", 0.1907, 0.9728, 0.6423], ["Zn", 0.8192, 0.3474, 0.6391], ["O", 0.9575, 0.7103, 0.6255], ["O", 0.9479, 0.9998, 0.9003], ["O", 0.676, 0.0191, 0.768], ["O", 0.3918, 0.7334, 0.876], ["Zn", 0.2903, 0.5298, 0.5792], ["O", 0.3809, 0.0869, 0.7524], ["O", 0.0769, 0.5339, 0.4602], ["Zn", 0.5093, 0.0271, 0.5165], ["Y", 0.5586, 0.8331, 0.7745], ["O", 0.7702, 0.1998, 0.6082], ["O", 0.8387, 0.4085, 0.5277], ["O", 0.5816, 0.0374, 0.4638], ["O", 0.7359, 0.2203, 0.8797], ["Zn", 0.5224, 0.762, 0.4778], ["O", 0.5922, 0.6406, 0.759], ["Y", 0.0526, 0.9942, 0.8436], ["O", 0.0251, 0.6257, 0.7272], ["O", 0.1054, 0.1183, 0.6494], ["Zn", 0.6266, 0.6304, 0.9342], ["Y", 0.5893, 0.447, 0.786], ["O", 0.0339, 0.1912, 0.9568], ["O", 0.6528, 0.0851, 0.5401], ["O", 0.0605, 0.3411, 0.5479], ["Zn", 0.5631, 0.3505, 0.6982], ["Zn", 0.3808, 0.8158, 0.7023], ["Zn", 0.649, 0.8495, 0.6681], ["O", 0.5577, 0.175, 0.6865], ["Zn", 0.251, 0.5301, 0.4723], ["Zn", 0.2994, 0.0527, 0.5771], ["O", 0.5022, 0.5067, 0.9108], ["Zn", 0.4147, 0.0756, 0.8105], ["O", 0.307, 0.6768, 0.6739], ["O", 0.3612, 0.4051, 0.4472], ["Zn", 0.7168, 0.1403, 0.6675], ["O", 0.1989, 0.8905, 0.8748], ["Zn", 0.0843, 0.4712, 0.7416], ["O", 0.2508, 0.5937, 0.9543], ["Zn", 0.8155, 0.9757, 0.7334], ["Zn", 0.7974, 0.3304, 0.7403], ["Zn", 0.3106, 0.7419, 0.6189], ["Zn", 0.4629, 0.0357, 0.6508], ["O", 0.1339, 0.8955, 0.7878], ["Y", 0.5609, 0.8568, 0.8822], ["O", 0.8996, 0.9002, 0.9777], ["O", 0.1733, 0.3843, 0.7866], ["Zn", 0.5489, 0.0902, 0.9377], ["Y", 0.2554, 0.7776, 0.9321], ["O", 0.3446, 0.0538, 0.5203], ["Y", 0.7557, 0.1483, 0.8185], ["O", 0.4747, 0.8389, 0.5298], ["O", 0.9568, 0.6668, 0.5397], ["O", 0.7886, 0.4926, 0.6128], ["O", 0.7114, 0.9858, 0.8551], ["O", 0.8533, 0.5979, 0.7905], ["O", 0.4447, 0.0045, 0.9065], ["O", 0.1525, 0.1787, 0.7433], ["O", 0.2289, 0.8728, 0.5939], ["Y", 0.6396, 0.3665, 0.9042], ["O", 0.1768, 0.1499, 0.8741], ["O", 0.8283, 0.8895, 0.5436], ["O", 0.8846, 0.3843, 0.4394], ["Zn", 0.4333, 0.2997, 0.6125], ["O", 0.7271, 0.7427, 0.9027], ["Zn", 0.5412, 0.0636, 0.7316], ["Y", 0.7492, 0.0087, 0.5915], ["Zn", 0.0641, 0.2467, 0.9041], ["O", 0.3104, 0.4757, 0.5248], ["O", 0.7708, 0.9761, 0.6713], ["Y", 0.7653, 0.7202, 0.526], ["Y", 0.9661, 0.2732, 0.4916], ["O", 0.3501, 0.8545, 0.9859], ["O", 0.9644, 0.3486, 0.7465], ["O", 0.2503, 0.4373, 0.8755], ["O", 0.5408, 0.2531, 0.9483], ["Y", 0.9658, 0.4929, 0.5748], ["O", 0.7324, 0.4993, 0.9446], ["Y", 0.9986, 0.7272, 0.7853], ["Zn", 0.2518, 0.5019, 0.8191], ["O", 0.9902, 0.0778, 0.4654], ["O", 0.9418, 0.9843, 0.6083], ["O", 0.1482, 0.5694, 0.6095], ["Zn", 0.0731, 0.5289, 0.8674], ["Y", 0.0206, 0.2272, 0.6954], ["Y", 0.0244, 0.7134, 0.4786], ["O", 0.969, 0.0443, 0.7187], ["Zn", 0.9557, 0.9651, 0.6661], ["Zn", 0.7707, 0.4745, 0.4772], ["O", 0.8279, 0.6342, 0.4695], ["O", 0.7702, 0.2116, 0.4741], ["O", 0.6867, 0.4503, 0.7218], ["Y", 0.2924, 0.8693, 0.5089], ["O", 0.0958, 0.8711, 0.5166], ["Y", 0.2847, 0.7966, 0.8241], ["Zn", 0.4662, 0.5853, 0.8623], ["O", 0.5521, 0.3961, 0.569], ["Y", 0.7623, 0.6313, 0.7313], ["O", 0.5266, 0.7521, 0.9491], ["O", 0.903, 0.8621, 0.4469], ["Y", 0.0987, 0.6735, 0.6696], ["Zn", 0.4202, 0.6036, 0.7553], ["Zn", 0.7997, 0.67, 0.6268], ["Zn", 0.4858, 0.4839, 0.5229], ["Y", 0.9099, 0.8011, 0.909], ["Zn", 0.2726, 0.2811, 0.8562], ["Y", 0.5901, 0.5358, 0.614], ["O", 0.9511, 0.1391, 0.8145], ["Zn", 0.5318, 0.7949, 0.5817], ["O", 0.6847, 0.2834, 0.7809], ["O", 0.3581, 0.3906, 0.9777], ["O", 0.0623, 0.7612, 0.9505], ["O", 0.4295, 0.4317, 0.7354], ["Zn", 0.7886, 0.0701, 0.9015], ["Zn", 0.347, 0.5003, 0.6836], ["Y", 0.6936, 0.2805, 0.5365], ["O", 0.4148, 0.1338, 0.6071], ["Zn", 0.2787, 0.0314, 0.9018], ["O", 0.3863, 0.2379, 0.8175], ["Zn", 0.0286, 0.0215, 0.9511], ["O", 0.7012, 0.0282, 0.9496], ["Zn", 0.1608, 0.4012, 0.6355], ["O", 0.5385, 0.8902, 0.7101], ["O", 0.4269, 0.6433, 0.5937], ["O", 0.9007, 0.391, 0.9785], ["Y", 0.3143, 0.2746, 0.7559], ["O", 0.1486, 0.1144, 0.5579], ["O", 0.3242, 0.9639, 0.6785], ["O", 0.4768, 0.4226, 0.6529], ["O", 0.8249, 0.2552, 0.6876], ["O", 0.4458, 0.92, 0.8222], ["O", 0.652, 0.478, 0.8477], ["O", 0.8209, 0.8182, 0.7584], ["O", 0.6079, 0.4039, 0.4837], ["O", 0.2297, 0.7131, 0.47], ["O", 0.9973, 0.3468, 0.6308], ["Zn", 0.7798, 0.8744, 0.8166], ["O", 0.0989, 0.8644, 0.6805], ["Y", 0.0108, 0.8306, 0.5763], ["O", 0.646, 0.7636, 0.8281], ["O", 0.1437, 0.6377, 0.825], ["O", 0.3981, 0.869, 0.4473], ["Y", 0.7729, 0.6239, 0.8479], ["Zn", 0.3389, 0.4757, 0.9244], ["O", 0.5762, 0.9206, 0.619], ["Y", 0.77, 0.0174, 0.4894], ["O", 0.1901, 0.4268, 0.6928], ["O", 0.9008, 0.1341, 0.5367], ["Y", 0.9994, 0.1769, 0.5936], ["Zn", 0.0502, 0.0375, 0.517], ["O", 0.9987, 0.3867, 0.8873], ["O", 0.6839, 0.8161, 0.4756], ["O", 0.2797, 0.3583, 0.5968], ["Zn", 0.9066, 0.472, 0.9255], ["Y", 0.238, 0.2845, 0.5336], ["O", 0.1957, 0.9894, 0.9524], ["O", 0.6903, 0.6828, 0.6694], ["O", 0.4161, 0.5353, 0.8104], ["O", 0.3652, 0.7623, 0.7596], ["O", 0.1663, 0.2681, 0.4734], ["Y", 0.1737, 0.9911, 0.7312], ["O", 0.9311, 0.8254, 0.8404]]}, "structure_after_r2scan": {"lattice_angstrom": [[11.347, 0.0, 0.0], [0.0, 11.347, 0.0], [0.0, 0.0, 33.541]], "sites_fractional": [["Al", 0.9815, 0.9734, 0.4249], ["Ga", 0.2578, 0.2772, 0.4271], ["Al", 0.9925, 0.4726, 0.419], ["Ga", 0.2833, 0.7537, 0.4191], ["Al", 0.492, 0.9749, 0.4262], ["Ga", 0.7712, 0.2531, 0.4192], ["Al", 0.5037, 0.4631, 0.4401], ["Ga", 0.7711, 0.751, 0.4292], ["As", 0.1297, 0.3686, 0.3771], ["As", 0.376, 0.1257, 0.388], ["As", 0.1322, 0.8727, 0.384], ["As", 0.3938, 0.6115, 0.3821], ["As", 0.6259, 0.3743, 0.384], ["As", 0.8786, 0.1109, 0.3789], ["As", 0.6291, 0.8656, 0.3822], ["As", 0.8814, 0.6238, 0.3801], ["Al", 0.9996, 0.245, 0.3376], ["Ga", 0.2534, 0.0056, 0.3406], ["Al", 0.0037, 0.7508, 0.3387], ["Ga", 0.2544, 0.5046, 0.3386], ["Al", 0.499, 0.2482, 0.341], ["Ga", 0.7441, 0.9946, 0.3379], ["Al", 0.5008, 0.7477, 0.3388], ["Ga", 0.7491, 0.5001, 0.3392], ["As", 0.1246, 0.125, 0.296], ["As", 0.3754, 0.375, 0.296], ["As", 0.1246, 0.625, 0.296], ["As", 0.3754, 0.875, 0.296], ["As", 0.6246, 0.125, 0.296], ["As", 0.8754, 0.375, 0.296], ["As", 0.6246, 0.625, 0.296], ["As", 0.8754, 0.875, 0.296], ["Al", 0.0, 0.0, 0.2537], ["Ga", 0.25, 0.25, 0.2537], ["Al", 0.0, 0.5, 0.2537], ["Ga", 0.25, 0.75, 0.2537], ["Al", 0.5, 0.0, 0.2537], ["Ga", 0.75, 0.25, 0.2537], ["Al", 0.5, 0.5, 0.2537], ["Ga", 0.75, 0.75, 0.2537], ["As", 0.1246, 0.375, 0.2114], ["As", 0.3754, 0.125, 0.2114], ["As", 0.1246, 0.875, 0.2114], ["As", 0.3754, 0.625, 0.2114], ["As", 0.6246, 0.375, 0.2114], ["As", 0.8754, 0.125, 0.2114], ["As", 0.6246, 0.875, 0.2114], ["As", 0.8754, 0.625, 0.2114], ["Al", 0.0, 0.25, 0.1692], ["Ga", 0.25, 0.0, 0.1692], ["Al", 0.0, 0.75, 0.1692], ["Ga", 0.25, 0.5, 0.1692], ["Al", 0.5, 0.25, 0.1692], ["Ga", 0.75, 0.0, 0.1692], ["Al", 0.5, 0.75, 0.1692], ["Ga", 0.75, 0.5, 0.1692], ["As", 0.1246, 0.125, 0.1269], ["As", 0.3754, 0.375, 0.1269], ["As", 0.1246, 0.625, 0.1269], ["As", 0.3754, 0.875, 0.1269], ["As", 0.6246, 0.125, 0.1269], ["As", 0.8754, 0.375, 0.1269], ["As", 0.6246, 0.625, 0.1269], ["As", 0.8754, 0.875, 0.1269], ["Al", 0.9938, 0.0066, 0.0851], ["Ga", 0.2471, 0.2521, 0.0828], ["Al", 0.9978, 0.5036, 0.0828], ["Ga", 0.2513, 0.7481, 0.0857], ["Al", 0.4988, 0.0044, 0.0828], ["Ga", 0.7451, 0.2507, 0.0841], ["Al", 0.5021, 0.5004, 0.0846], ["Ga", 0.7479, 0.7494, 0.0834], ["As", 0.1207, 0.3781, 0.0402], ["As", 0.3753, 0.1309, 0.0373], ["As", 0.119, 0.8756, 0.0468], ["As", 0.3834, 0.6308, 0.0439], ["As", 0.6163, 0.3717, 0.0395], ["As", 0.8695, 0.1295, 0.0408], ["As", 0.6203, 0.8738, 0.0407], ["As", 0.8751, 0.6321, 0.0374], ["Al", 0.9781, 0.2697, 0.9978], ["Ga", 0.2552, 0.9802, 0.0039], ["Al", 0.9898, 0.7839, 0.9984], ["Ga", 0.2601, 0.505, 0.0034], ["Al", 0.4613, 0.289, 0.993], ["Ga", 0.7601, 0.9829, 0.9999], ["Al", 0.4721, 0.7773, 0.9974], ["Ga", 0.7672, 0.4748, 0.0013], ["O", 0.6634, 0.6583, 0.5802], ["Zn", 0.0397, 0.2346, 0.7893], ["O", 0.4904, 0.5875, 0.4741], ["O", 0.9214, 0.6009, 0.892], ["Zn", 0.1708, 0.9455, 0.6469], ["Zn", 0.8144, 0.3285, 0.6395], ["O", 0.9501, 0.6649, 0.6217], ["O", 0.9342, 0.9886, 0.9028], ["O", 0.6741, 0.002, 0.7713], ["O", 0.3821, 0.7233, 0.8765], ["Zn", 0.2922, 0.4978, 0.5776], ["O", 0.4117, 0.1024, 0.7551], ["O", 0.0743, 0.5237, 0.4599], ["Zn", 0.5057, 0.0094, 0.5196], ["Y", 0.541, 0.8333, 0.7726], ["O", 0.7771, 0.1723, 0.6122], ["O", 0.8328, 0.3924, 0.5254], ["O", 0.5727, 0.0262, 0.4661], ["O", 0.7264, 0.2126, 0.8814], ["Zn", 0.5142, 0.7534, 0.4766], ["O", 0.5801, 0.6346, 0.7597], ["Y", 0.0393, 0.9786, 0.8471], ["O", 0.009, 0.6054, 0.7298], ["O", 0.0849, 0.0939, 0.6518], ["Zn", 0.6112, 0.6212, 0.9355], ["Y", 0.5811, 0.4372, 0.7875], ["O", 0.0195, 0.1824, 0.958], ["O", 0.6502, 0.0744, 0.54], ["O", 0.0536, 0.3192, 0.5481], ["Zn", 0.5575, 0.3533, 0.699], ["Zn", 0.353, 0.7908, 0.7056], ["Zn", 0.6373, 0.8332, 0.6668], ["O", 0.5626, 0.1808, 0.6901], ["Zn", 0.2465, 0.5168, 0.4719], ["Zn", 0.2891, 0.0299, 0.5848], ["O", 0.4918, 0.4981, 0.911], ["Zn", 0.4051, 0.0711, 0.8128], ["O", 0.2855, 0.6516, 0.6774], ["O", 0.3591, 0.4004, 0.4444], ["Zn", 0.7125, 0.1282, 0.6681], ["O", 0.1879, 0.8794, 0.8769], ["Zn", 0.0696, 0.4547, 0.7456], ["O", 0.2407, 0.5876, 0.9554], ["Zn", 0.8044, 0.9576, 0.7341], ["Zn", 0.7893, 0.3165, 0.7411], ["Zn", 0.2852, 0.6989, 0.619], ["Zn", 0.4388, 0.008, 0.6737], ["O", 0.1139, 0.8764, 0.7915], ["Y", 0.5478, 0.8489, 0.8823], ["O", 0.8907, 0.8943, 0.9798], ["O", 0.1632, 0.3728, 0.7881], ["Zn", 0.5352, 0.0808, 0.9393], ["Y", 0.2449, 0.7714, 0.9343], ["O", 0.3443, 0.0481, 0.5288], ["Y", 0.7515, 0.1381, 0.8222], ["O", 0.462, 0.8229, 0.5294], ["O", 0.9499, 0.6473, 0.5383], ["O", 0.7737, 0.4662, 0.6118], ["O", 0.7008, 0.9785, 0.857], ["O", 0.8396, 0.5828, 0.7938], ["O", 0.4333, 0.998, 0.9061], ["O", 0.1472, 0.1588, 0.7456], ["O", 0.2091, 0.8442, 0.6004], ["Y", 0.6294, 0.358, 0.9065], ["O", 0.161, 0.1382, 0.8751], ["O", 0.8198, 0.8697, 0.5425], ["O", 0.8865, 0.3714, 0.4385], ["Zn", 0.3991, 0.2561, 0.6294], ["O", 0.7119, 0.7334, 0.9033], ["Zn", 0.5767, 0.1247, 0.7457], ["Y", 0.7401, 0.9886, 0.5909], ["Zn", 0.0469, 0.2339, 0.9051], ["O", 0.3044, 0.4502, 0.5233], ["O", 0.757, 0.9628, 0.6743], ["Y", 0.7567, 0.7013, 0.5254], ["Y", 0.9658, 0.2543, 0.4907], ["O", 0.3431, 0.8524, 0.9867], ["O", 0.9548, 0.3283, 0.75], ["O", 0.2351, 0.4304, 0.8778], ["O", 0.5294, 0.245, 0.9489], ["Y", 0.9524, 0.4732, 0.5731], ["O", 0.7206, 0.4922, 0.9462], ["Y", 0.986, 0.7094, 0.7895], ["Zn", 0.2423, 0.4897, 0.8208], ["O", 0.9985, 0.0644, 0.4659], ["O", 0.9306, 0.9575, 0.608], ["O", 0.1593, 0.5542, 0.6106], ["Zn", 0.0658, 0.5176, 0.8715], ["Y", 0.0178, 0.2201, 0.6962], ["Y", 0.0191, 0.7009, 0.4785], ["O", 0.9512, 0.0369, 0.72], ["Zn", 0.9356, 0.9553, 0.6661], ["Zn", 0.7707, 0.4635, 0.4739], ["O", 0.8232, 0.6242, 0.4683], ["O", 0.7695, 0.1937, 0.4714], ["O", 0.6809, 0.441, 0.7261], ["Y", 0.2858, 0.8656, 0.5073], ["O", 0.0913, 0.8521, 0.5187], ["Y", 0.2721, 0.7854, 0.8262], ["Zn", 0.4564, 0.5756, 0.8624], ["O", 0.5482, 0.3809, 0.5604], ["Y", 0.7554, 0.624, 0.734], ["O", 0.515, 0.7469, 0.9495], ["O", 0.8974, 0.8562, 0.4469], ["Y", 0.0781, 0.6517, 0.6716], ["Zn", 0.4116, 0.5921, 0.7573], ["Zn", 0.786, 0.6421, 0.626], ["Zn", 0.4778, 0.4684, 0.517], ["Y", 0.8954, 0.7902, 0.9118], ["Zn", 0.2546, 0.2729, 0.8594], ["Y", 0.5756, 0.5002, 0.6079], ["O", 0.944, 0.1247, 0.8171], ["Zn", 0.5214, 0.7677, 0.5809], ["O", 0.6632, 0.2576, 0.7789], ["O", 0.3518, 0.3865, 0.979], ["O", 0.0521, 0.7551, 0.9518], ["O", 0.4193, 0.4223, 0.7359], ["Zn", 0.7762, 0.0613, 0.9045], ["Zn", 0.3297, 0.481, 0.6858], ["Y", 0.6816, 0.2691, 0.5274], ["O", 0.3844, 0.0923, 0.627], ["Zn", 0.2665, 0.0239, 0.9031], ["O", 0.3674, 0.231, 0.8209], ["Zn", 0.0163, 0.0121, 0.954], ["O", 0.6883, 0.0206, 0.9519], ["Zn", 0.1536, 0.3872, 0.6345], ["O", 0.5111, 0.8729, 0.7048], ["O", 0.4177, 0.6202, 0.5942], ["O", 0.8934, 0.3874, 0.9802], ["Y", 0.3057, 0.2636, 0.7573], ["O", 0.1419, 0.0897, 0.561], ["O", 0.2812, 0.9411, 0.6917], ["O", 0.4606, 0.4019, 0.653], ["O", 0.8218, 0.2454, 0.6891], ["O", 0.4304, 0.9125, 0.8218], ["O", 0.6424, 0.4655, 0.8482], ["O", 0.818, 0.8052, 0.7607], ["O", 0.6067, 0.3936, 0.4774], ["O", 0.2268, 0.7036, 0.4701], ["O", 0.992, 0.3317, 0.6297], ["Zn", 0.7657, 0.8652, 0.8177], ["O", 0.0622, 0.8386, 0.6821], ["Y", 0.0042, 0.8043, 0.5778], ["O", 0.6296, 0.7581, 0.8273], ["O", 0.1343, 0.6246, 0.8275], ["O", 0.3914, 0.8645, 0.4468], ["Y", 0.7589, 0.6168, 0.8503], ["Zn", 0.3296, 0.4697, 0.9259], ["O", 0.5828, 0.89, 0.6145], ["Y", 0.764, 0.9985, 0.4891], ["O", 0.175, 0.395, 0.6938], ["O", 0.8962, 0.1127, 0.5357], ["Y", 0.9878, 0.156, 0.5943], ["Zn", 0.0381, 0.0154, 0.5194], ["O", 0.9842, 0.3752, 0.8885], ["O", 0.6771, 0.8032, 0.4754], ["O", 0.2748, 0.3276, 0.5981], ["Zn", 0.8973, 0.464, 0.9275], ["Y", 0.233, 0.2561, 0.5343], ["O", 0.185, 0.9841, 0.9535], ["O", 0.705, 0.679, 0.6732], ["O", 0.4076, 0.5172, 0.8114], ["O", 0.3507, 0.7475, 0.763], ["O", 0.1687, 0.2539, 0.4732], ["Y", 0.1291, 0.9683, 0.7339], ["O", 0.9142, 0.8104, 0.8434]]}, "definitions": "The barrier for holes is the channel's valence edge less the insulator's, and that for electrons is the insulator's conduction edge less the channel's. By our own rule, the glass's valence edge passes over one filled level for every 20 anions, which in oxides usually puts it 0.2 to 0.7 eV under the highest, and with nitrogen can put it further. Its conduction edge passes over up to as many empty levels that are spread over fewer than ten atoms.", "run_times": ["r²SCAN and HSE06 on the channel's crystal in our DFT code (8 atoms): 41 s on 16 vCPUs (AMD EPYC).", "melt, quench and vibrations of the glass with PET-MAD, 6 runs (121 atoms): 2,053 to 3,051 s each on 4 vCPUs (AMD EPYC).", "r²SCAN relaxation of the glass in our DFT code, 6 runs (121 atoms): 161 to 612 s each on 16 vCPUs (AMD EPYC).", "levels of the glass in our DFT code, once with HSE06 and twice with dielectric-dependent PBE0, 6 runs (121 atoms): 383 to 697 s each on 16 vCPUs (AMD EPYC, Intel Xeon).", "melt and quench of the insulator on the channel with PET-MAD, 10 runs (254 atoms): 945 to 2,934 s each on 16 vCPUs (AMD EPYC, Intel Xeon).", "r²SCAN relaxation of the stack in our DFT code, 10 runs (254 atoms): 302 to 843 s each on 16 vCPUs (Intel Xeon)."]}